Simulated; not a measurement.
{"formula": "Sc2CoNi3", "space_group": "R-3m", "property": "plasma frequency and Fermi velocity", "method": {"name": "r²SCAN", "program": "The DFT code and BoltzTraP2 26.3.1", "known_error": "In our tests on 28 metals, its plasma frequencies missed the measured ones by 13% in the median and were mostly too high, most of all in the magnets Fe and FeSn, at 1.7 and 2.6 times the measured."}, "notes": ["BoltzTraP2 interpolated the bands from 670 irreducible k-points. The sums over the Fermi surface are at 300 K, without spin–orbit coupling. The plasma frequency is Drude's, unscreened. All electrons are taken to have one mean free path λ, which isn't calculated. Correlations that make electrons heavier are left out.", "These are the figures of the magnetic order that is given, and can change much with that order.", "The remaining notes are on the crystal's structure and ground state.", "r²SCAN puts the magnetic metals Cr, Fe and Co too low in energy beside many of their compounds, so one that has been made can seem unstable, most of all where that element is among its competing phases.", "r²SCAN can give a metal moments that are too large, or that the real one lacks, and can choose the wrong order."], "structure": {"cell": {"a": 4.867, "c": 11.837}, "sites": [["Sc", "6c", 0, 0, 0.3747], ["Co", "3a", 0, 0, 0], ["Ni", "9d", 0.5, 0, 0.5]], "relaxed_in": "r²SCAN", "starting_structure": "a calculated one from the Alexandria database"}, "values": {"plasma_frequency_eV": 3.31, "rms_fermi_velocity_1e5_m_per_s": 3.13, "resistivity_times_mean_free_path_1e-16_ohm_m2": 15.4, "lowest_plasma_frequency_eV": 3.26, "highest_plasma_frequency_eV": 3.4, "resistivity_times_mean_free_path_along_best_axis_1e-16_ohm_m2": 14.5, "resistivity_times_mean_free_path_along_worst_axis_1e-16_ohm_m2": 15.9, "spin_polarisation_of_current_percent": 29}, "ground_state": {"method": "r²SCAN", "program": "dft", "energy_above_hull_meV_per_atom": 44, "magnetic_order": "ferromagnetic"}, "notes_on_the_results": {"notes": ["The plasma frequency is 3.26 eV in the ab plane and 3.40 along c, with a root mean square of 3.31.", "The resistivity times λ is 15.9 × 10⁻¹⁶ Ω m² in the ab plane and 14.5 along c, with a harmonic mean of 15.4.", "The mean plasma frequency is 2.65 eV for the majority spin and 1.97 eV for the minority spin, which add in squares. In these sums the two spins have 0.26 and 0.32 states per eV and atom, with root-mean-square velocities of 3.77 and 2.50 × 10⁵ m/s. With one relaxation time, the current's spin polarisation is 29%, in favour of the majority spin."]}, "run_times": {"this_property": ["r²SCAN single point with band energies, 5 runs (6 atoms, 1,568 k-points, spin-polarised): from 13 s (bands at 111 k-points) to 25 s (bands at 670 k-points) on 16 vCPUs, summing to 93 s.", "BoltzTraP2, band interpolation and Boltzmann transport, 3 runs (6 atoms, 14 bands): from 9 s (111 irreducible k-points) to 12 s (670 irreducible k-points) on 4 vCPUs (AMD EPYC), summing to 31 s.", "Together these used 27 vCPU-minutes."]}}